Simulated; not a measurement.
{"material": "amorphous Ge₃₄Sb₃₄Se₃₂", "family": "selector and phase-change alloys", "design": {"base": "Se", "second": "Ge", "second_percent": 34, "third": "Sb", "third_percent": 34, "fourth": null, "fourth_percent": 0}, "nominal_atomic_percent": {"Ge": 34.0, "Sb": 34.0, "Se": 32.0}, "method": "One cell of this glass, which learned potentials quenched from the melt and DFT then relaxed. One cell's values scatter about the glass's. The melts were cooled under a load, which was chosen to bring six trial glasses near their measured densities. So fast a quench leaves more disorder than a real glass has, and the composition may really crystallise or unmix. VASP then calculated the cells in r²SCAN+rVV10 at one k-point, without spin. A cell counts as relaxed if no force is over 0.15 eV/Å. A learned potential proposes how the ions follow a strain or a field, and directions in which it slides are pinned. That can leave one cell's modulus a fifth too high. The moduli are Voigt's averages, an upper bound. Neighbours are counted within 0.4 Å of the sum of their covalent radii but not across four-membered rings, and their means are over the atoms. The mean bond length averages each kind of bond's median. The formation energy is from the elements' crystals and molecules, whose runs had their own cutoff and k-meshes, with no correction. The electrons' responses are plain r²SCAN's. The spectrum is of independent electrons on a finer mesh, with the empty bands raised by HSE06's shift. Tauc's line is fitted where α is 100,000 to 400,000 per cm. The index is at 1550 nm, from that spectrum alone. The index leaves out the defects' absorption, below the Tauc gap or under 0.25 eV in r²SCAN. A nearly gapless cell's index can be a fifth from the others'.", "check_against_measurements": {"summary": "Against measurements on chalcogenide films and glasses, this method's mean error, and its root-mean-square error in a change, were: density 3% low and 4% (32 cases, and 1 with no value); Young's modulus 14% low and 20% (32 cases); index 7% high and 11% (18 cases); dielectric constant κ 4% high and 24% (8 cases, and 2 with no value); Tauc gap 22% low and 29% (27 cases). Over amorphous materials of all sorts, they were 1% high and 2% for 50 bond lengths, and 1% high and 13% for 53 coordination numbers. Between like materials the Tauc gap did no better than predicting no change. There were too few cases to judge dielectric constant κ. No formation energy or thermal conductivity was compared.", "properties": {"density": {"bar": "met", "least_change_taken_as_resolved": "10%"}, "Young's modulus": {"bar": "missed, with an error in a change of 20%, against a bar of 13% and 44% for predicting no change", "least_change_taken_as_resolved": "22%"}, "refractive index": {"bar": "missed, with an error in a change of 11%, against a bar of 3.5% and 22% for predicting no change", "least_change_taken_as_resolved": "13%"}, "mean bond length": {"bar": "missed, with an error in a change of 2.7% among films, against a bar of 2% and 22% for predicting no change", "least_change_taken_as_resolved": "4%"}, "mean coordination number": {"bar": "missed, with an error in a change of 13% (15% among films), against a bar of 10% and 69% for predicting no change", "least_change_taken_as_resolved": "17%"}}, "failed": {"Tauc gap, between like materials": "an error in a change of 29%, against a bar of 9% and 24% for predicting no change"}}, "atoms_in_the_cell": {"Ge": 34, "Sb": 34, "Se": 32}, "density_g_per_cm3": 5.384, "youngs_modulus_gpa": 35.482, "mean_coordination": 3.08, "mean_bond_length_angstrom": 2.62, "formation_energy_ev_per_atom": -0.01, "refractive_index": 4.941, "tauc_gap_ev": 0.584, "bulk_modulus_gpa": 24.438, "shear_modulus_gpa": 14.103, "electronic_dielectric_constant": 19.283, "hse06_gap_between_levels_at_gamma_ev": 0.772, "failures": [], "structure_from_the_learned_potential": {"cubic_cell_side_angstrom": 14.118, "positions_angstrom": {"Ge": [[6.16, 1.077, 4.484], [9.258, 7.633, 3.069], [7.306, 6.084, 5.927], [8.409, 0.036, 5.253], [13.749, 13.329, 1.006], [13.289, 11.997, 6.59], [12.926, 3.02, 1.011], [10.458, 6.61, 11.541], [6.852, 8.228, 8.394], [13.163, 8.468, 8.467], [7.832, 6.328, 13.938], [11.963, 13.025, 13.344], [0.827, 2.768, 8.55], [5.412, 5.589, 0.576], [10.975, 4.767, 3.712], [4.056, 13.026, 5.723], [0.673, 1.418, 0.773], [2.195, 11.262, 9.718], [12.193, 2.971, 11.262], [11.503, 8.457, 10.273], [1.472, 9.428, 1.257], [4.208, 5.496, 7.634], [0.288, 10.615, 8.295], [3.941, 9.015, 0.786], [13.29, 1.917, 4.228], [7.466, 4.537, 8.931], [4.745, 13.845, 11.095], [10.068, 3.647, 8.122], [6.222, 12.016, 10.465], [7.899, 0.677, 12.459], [7.186, 12.094, 8.203], [11.541, 2.285, 5.886], [13.009, 4.442, 13.147], [2.142, 2.079, 12.96]], "Sb": [[5.746, 10.92, 0.115], [7.759, 0.55, 8.022], [8.736, 12.877, 2.313], [2.967, 7.55, 4.216], [6.367, 0.937, 0.548], [10.7, 12.675, 6.711], [3.36, 5.197, 11.169], [12.112, 14.022, 2.958], [10.068, 11.276, 0.024], [10.585, 11.163, 3.802], [0.801, 1.017, 10.773], [9.17, 10.286, 7.61], [4.191, 13.378, 13.729], [2.857, 13.801, 9.227], [3.968, 9.406, 9.022], [10.623, 1.193, 12.893], [3.57, 4.005, 2.532], [0.76, 8.689, 12.823], [2.537, 1.337, 2.648], [13.376, 9.871, 4.986], [6.265, 1.916, 10.674], [1.626, 11.963, 2.237], [10.25, 13.805, 9.286], [4.913, 3.013, 13.178], [6.491, 11.182, 2.934], [0.736, 6.473, 7.879], [13.302, 12.468, 11.1], [11.62, 6.622, 13.933], [10.534, 1.922, 1.573], [1.313, 12.962, 5.188], [2.037, 7.556, 10.161], [1.617, 11.406, 12.299], [1.509, 1.71, 5.361], [12.002, 1.726, 8.423]], "Se": [[11.762, 8.514, 6.546], [1.379, 4.462, 13.056], [4.289, 7.243, 13.218], [9.363, 2.221, 4.897], [5.021, 7.768, 2.572], [8.209, 7.28, 11.737], [5.367, 9.904, 11.209], [8.131, 12.474, 11.843], [8.096, 5.634, 3.732], [11.789, 10.251, 1.697], [9.927, 10.234, 10.097], [8.781, 6.563, 7.765], [5.798, 7.859, 6.136], [1.556, 9.615, 6.435], [11.543, 7.106, 3.193], [8.417, 8.39, 0.993], [13.844, 4.704, 9.569], [8.704, 9.386, 4.518], [12.451, 9.59, 12.195], [4.704, 1.105, 6.433], [1.015, 7.435, 2.523], [2.808, 5.018, 4.849], [3.325, 3.488, 9.101], [11.665, 4.679, 6.283], [13.528, 4.087, 3.101], [5.63, 6.26, 9.645], [9.722, 4.894, 0.415], [4.913, 13.334, 3.341], [10.228, 4.344, 10.647], [5.922, 3.156, 3.231], [5.503, 11.338, 6.654], [6.226, 4.09, 6.735]]}}, "structure_relaxed_by_dft": {"cubic_cell_side_angstrom": 14.125, "positions_angstrom": {"Ge": [[6.071, 1.094, 4.696], [9.244, 7.601, 3.161], [7.245, 6.052, 5.914], [8.304, 0.049, 5.473], [13.629, 13.254, 0.72], [13.311, 11.963, 6.546], [12.917, 2.982, 0.766], [10.38, 6.643, 11.643], [6.853, 8.141, 8.5], [13.206, 8.507, 8.579], [7.832, 6.434, 13.945], [11.802, 12.897, 13.157], [0.786, 2.791, 8.497], [5.626, 5.586, 0.724], [11.077, 4.67, 3.511], [4.169, 12.856, 6.143], [0.596, 1.327, 0.439], [2.219, 11.377, 9.711], [12.032, 3.129, 11.135], [11.639, 8.425, 10.457], [1.435, 9.372, 1.326], [4.272, 5.49, 7.71], [0.3, 10.673, 8.33], [3.929, 9.019, 0.929], [13.417, 1.762, 3.877], [7.693, 4.385, 8.811], [4.641, 14.041, 11.25], [9.9, 3.548, 7.352], [6.069, 12.129, 10.576], [7.873, 0.718, 12.525], [7.301, 12.13, 8.443], [11.809, 2.047, 5.704], [13.008, 4.542, 12.984], [2.162, 2.079, 12.744]], "Sb": [[5.699, 10.961, 0.187], [7.817, 0.61, 8.189], [8.736, 12.817, 2.094], [2.831, 7.429, 4.351], [6.468, 1.004, 0.686], [10.768, 12.782, 6.757], [3.366, 5.275, 11.195], [12.025, 13.979, 2.697], [9.923, 11.075, 14.034], [10.545, 11.152, 3.76], [0.529, 1.065, 10.755], [9.303, 10.375, 7.85], [4.184, 13.468, 13.923], [2.799, 13.956, 9.281], [4.033, 9.508, 9.0], [10.572, 1.156, 12.755], [3.485, 3.946, 2.45], [1.006, 8.819, 12.838], [2.501, 1.226, 2.328], [13.26, 9.713, 5.094], [6.229, 2.106, 10.876], [1.475, 11.983, 2.098], [10.423, 13.958, 9.323], [5.13, 3.198, 13.415], [6.485, 11.253, 2.98], [0.744, 6.564, 7.77], [13.236, 12.541, 10.889], [11.6, 6.627, 14.015], [10.521, 1.961, 1.404], [1.327, 12.61, 5.022], [2.104, 7.63, 10.044], [1.572, 11.604, 12.289], [1.564, 1.379, 5.095], [11.946, 1.994, 8.372]], "Se": [[11.666, 8.448, 6.731], [1.34, 4.512, 13.014], [4.421, 7.249, 13.426], [9.413, 2.255, 5.124], [4.917, 8.084, 2.909], [8.203, 7.551, 11.805], [5.253, 9.98, 11.308], [8.106, 12.536, 11.843], [8.018, 5.608, 3.73], [11.687, 10.195, 1.66], [10.312, 10.41, 10.248], [8.807, 6.496, 7.694], [5.73, 7.802, 6.253], [1.518, 9.445, 6.492], [11.549, 7.088, 3.259], [8.363, 8.452, 1.124], [13.821, 4.814, 9.458], [8.722, 9.375, 4.627], [12.569, 9.3, 12.543], [4.683, 1.089, 6.669], [1.009, 7.322, 2.496], [2.784, 4.838, 4.819], [3.246, 3.498, 9.241], [11.826, 4.548, 5.986], [13.606, 4.021, 2.885], [5.761, 6.132, 9.704], [9.631, 4.933, 0.448], [4.821, 13.312, 3.604], [10.028, 4.485, 10.697], [5.85, 3.021, 3.188], [6.187, 11.46, 6.433], [6.214, 4.045, 6.668]]}}, "run_times": ["melt and quench on a learned NEP in LAMMPS, and an anneal on PET-MAD-S 1.6, 6 runs (100 atoms): 986 to 1,336 s each on 4 vCPUs (AMD EPYC).", "r²SCAN+rVV10 relaxation in VASP, 6 runs (100 atoms): 479 to 1,868 s each on 16 vCPUs (AMD EPYC).", "r²SCAN response to a field in VASP, with no result, 3 runs: 97 to 355 s each on 16 vCPUs (AMD EPYC, Intel Xeon).", "r²SCAN+rVV10 elastic constants in VASP, 6 runs (100 atoms): 823 to 1,026 s each on 16 vCPUs (AMD EPYC).", "HSE06 levels in VASP, 4 runs (100 atoms): 188 to 356 s each on 16 vCPUs (AMD EPYC, Intel Xeon).", "r²SCAN optical spectrum in VASP, 4 runs (100 atoms): 525 to 742 s each on 16 vCPUs (AMD EPYC).", "r²SCAN response to a field in VASP (100 atoms): 2,309 s on 16 vCPUs (AMD EPYC).", "r²SCAN+rVV10 force constants in VASP (100 atoms): 628 s on 16 vCPUs (AMD EPYC)."]}